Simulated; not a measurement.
{"formula": "CaMn2F10", "space_group": "C2", "property": "infrared spectrum", "method": {"name": "r²SCAN+U (U = 1.7 eV on Mn), from the harmonic vibrations at Γ and the Born charges, with those charges from Berry phases, and with the electronic permittivity in HSE06", "program": "dft", "known_error": "In our tests of r²SCAN on 200 measured infrared and Raman lines of 41 crystals, half of the frequencies were within 1.6% and nine in ten within 7%, soft ones worst, but no intensity was compared with a measurement; none of those tests was on a magnet."}, "notes": ["In our tests HSE06's electronic permittivity was 5% below the measured one in MnO, and 7 to 25% below PBEsol+U's in four oxides.", "By symmetry, the optical modes are 17A + 19B, seen in both Raman and infrared spectra.", "Only a few kinds of bond are examined in naming a mode's motion, so it may also stretch others.", "The lines are at their harmonic, transverse frequencies, and a negative one is imaginary. Stability away from Γ wasn't calculated. Intensities are areas, averaged over directions and for a mole of the formula as it's written. A relative one has the largest as 100. Brackets give the direction of the field that is absorbed. Only the main shares of the kinetic energy are given.", "The remaining notes are on the crystal's structure and ground state.", "In our tests on five chlorides and bromides, the gap in r²SCAN with a U was up to 1.5 eV too narrow. We have tested no fluoride, whose gap may be several eV too narrow.", "r²SCAN+U can choose the wrong magnetic order, or give one to a crystal that really has none."], "caution": "Some of these results are doubtful; see the notes after them.", "values": {"infrared_active_lines": 36, "strongest_line_cm-1": null, "as_calculated_for_the_unstable_structure": {"strongest_line_cm-1": 645, "its_intensity_km_per_mol": 999, "total_intensity_km_per_mol": 4830, "highest_polar_longitudinal_frequency_cm-1": 783, "lines": [{"frequency_cm-1": -48, "symmetry": "B (⊥ b)", "relative_intensity": 0, "raman_active": true, "kinetic_energy": "F 100%"}, {"frequency_cm-1": 18, "symmetry": "B (⊥ b)", "relative_intensity": 0, "raman_active": true, "kinetic_energy": "F 99%"}, {"frequency_cm-1": 48, "symmetry": "A (∥ b)", "relative_intensity": 0, "raman_active": true, "kinetic_energy": "F 100%"}, {"frequency_cm-1": 116, "symmetry": "B (⊥ b)", "relative_intensity": 0, "raman_active": true, "kinetic_energy": "F 70%, Mn 30%"}, {"frequency_cm-1": 134, "symmetry": "A (∥ b)", "relative_intensity": 0, "raman_active": true, "kinetic_energy": "F 70%, Mn 29%"}, {"frequency_cm-1": 148, "symmetry": "A (∥ b)", "relative_intensity": 0, "raman_active": true, "kinetic_energy": "F 94%"}, {"frequency_cm-1": 157, "symmetry": "B (⊥ b)", "relative_intensity": 2, "raman_active": true, "kinetic_energy": "F 60%, Ca 37%"}, {"frequency_cm-1": 178, "symmetry": "A (∥ b)", "relative_intensity": 0, "raman_active": true, "kinetic_energy": "F 91%"}, {"frequency_cm-1": 182, "symmetry": "A (∥ b)", "relative_intensity": 0, "raman_active": true, "kinetic_energy": "F 95%"}, {"frequency_cm-1": 206, "symmetry": "B (⊥ b)", "relative_intensity": 2, "raman_active": true, "kinetic_energy": "F 86%"}, {"frequency_cm-1": 210, "symmetry": "A (∥ b)", "relative_intensity": 28, "raman_active": true, "kinetic_energy": "Ca 53%, F 46%"}, {"frequency_cm-1": 225, "symmetry": "B (⊥ b)", "relative_intensity": 0, "raman_active": true, "kinetic_energy": "F 92%"}, {"frequency_cm-1": 230, "symmetry": "B (⊥ b)", "relative_intensity": 4, "raman_active": true, "kinetic_energy": "F 53%, Ca 35%"}, {"frequency_cm-1": 230, "symmetry": "A (∥ b)", "relative_intensity": 0, "raman_active": true, "kinetic_energy": "F 95%"}, {"frequency_cm-1": 242, "symmetry": "B (⊥ b)", "relative_intensity": 15, "raman_active": true, "kinetic_energy": "Ca 58%, F 39%"}, {"frequency_cm-1": 265, "symmetry": "A (∥ b)", "relative_intensity": 0, "raman_active": true, "kinetic_energy": "F 82%"}, {"frequency_cm-1": 283, "symmetry": "B (⊥ b)", "relative_intensity": 8, "raman_active": true, "kinetic_energy": "F 88%"}, {"frequency_cm-1": 290, "symmetry": "B (⊥ b)", "relative_intensity": 10, "raman_active": true, "kinetic_energy": "F 82%, Mn 17%"}, {"frequency_cm-1": 291, "symmetry": "A (∥ b)", "relative_intensity": 0, "raman_active": true, "kinetic_energy": "F 99%"}, {"frequency_cm-1": 297, "symmetry": "B (⊥ b)", "relative_intensity": 17, "raman_active": true, "kinetic_energy": "F 87%"}, {"frequency_cm-1": 300, "symmetry": "A (∥ b)", "relative_intensity": 0, "raman_active": true, "kinetic_energy": "F 72%, Mn 26%"}, {"frequency_cm-1": 314, "symmetry": "B (⊥ b)", "relative_intensity": 36, "raman_active": true, "kinetic_energy": "F 68%, Mn 27%"}, {"frequency_cm-1": 326, "symmetry": "A (∥ b)", "relative_intensity": 6, "raman_active": true, "kinetic_energy": "F 82%"}, {"frequency_cm-1": 329, "symmetry": "B (⊥ b)", "relative_intensity": 0, "raman_active": true, "kinetic_energy": "F 62%, Mn 27%"}, {"frequency_cm-1": 351, "symmetry": "A (∥ b)", "relative_intensity": 0, "raman_active": true, "kinetic_energy": "F 83%, Mn 17%"}, {"frequency_cm-1": 472, "symmetry": "A (∥ b)", "relative_intensity": 2, "raman_active": true, "kinetic_energy": "Mn 79%, F 21%", "motion": "stretches Mn–F"}, {"frequency_cm-1": 510, "symmetry": "B (⊥ b)", "relative_intensity": 90, "raman_active": true, "kinetic_energy": "F 91%", "motion": "stretches Mn–F"}, {"frequency_cm-1": 533, "symmetry": "A (∥ b)", "relative_intensity": 1, "raman_active": true, "kinetic_energy": "F 98%", "motion": "stretches Mn–F"}, {"frequency_cm-1": 534, "symmetry": "B (⊥ b)", "relative_intensity": 38, "raman_active": true, "kinetic_energy": "F 95%", "motion": "stretches Mn–F"}, {"frequency_cm-1": 554, "symmetry": "B (⊥ b)", "relative_intensity": 33, "raman_active": true, "kinetic_energy": "F 97%", "motion": "stretches Mn–F"}, {"frequency_cm-1": 624, "symmetry": "A (∥ b)", "relative_intensity": 0, "raman_active": true, "kinetic_energy": "F 94%", "motion": "stretches Mn–F"}, {"frequency_cm-1": 633, "symmetry": "B (⊥ b)", "relative_intensity": 5, "raman_active": true, "kinetic_energy": "F 57%, Mn 43%", "motion": "stretches Mn–F"}, {"frequency_cm-1": 645, "symmetry": "A (∥ b)", "relative_intensity": 100, "raman_active": true, "kinetic_energy": "F 57%, Mn 43%", "motion": "stretches Mn–F"}, {"frequency_cm-1": 658, "symmetry": "B (⊥ b)", "relative_intensity": 23, "raman_active": true, "kinetic_energy": "F 93%", "motion": "stretches Mn–F"}, {"frequency_cm-1": 715, "symmetry": "B (⊥ b)", "relative_intensity": 56, "raman_active": true, "kinetic_energy": "F 70%, Mn 30%", "motion": "stretches Mn–F"}, {"frequency_cm-1": 720, "symmetry": "A (∥ b)", "relative_intensity": 2, "raman_active": true, "kinetic_energy": "F 65%, Mn 35%", "motion": "stretches Mn–F"}]}}, "structure": {"cell": {"a": 8.849, "b": 6.466, "c": 7.251, "beta": 115.26}, "sites": [["Ca", "2a", 0, 0, 0], ["Mn", "4c", 0.0044, 0.462, 0.2548], ["F", "2a", 0, 0.3879, 0], ["F", "2b", 0, 0.5321, 0.5], ["F", "4c", 0.0241, 0.1902, 0.7284], ["F", "4c", 0.0261, 0.7312, 0.2094], ["F", "4c", 0.219, 0.4306, 0.3701], ["F", "4c", 0.2219, 0.4958, 0.8725]], "relaxed_in": "r²SCAN+U (U = 1.7 eV on Mn)", "starting_structure": "a calculated one from the Materials Project"}, "ground_state": {"method": "r²SCAN+U", "program": "dft", "energy_above_hull_meV_per_atom": 52, "magnetic_order": "antiferromagnetic", "kind_of_order_is_decided_in_this_method": false}, "notes_on_the_results": {"notes": ["The second strongest line, at 510 cm⁻¹, is 90% as strong as the strongest, so a small error could make them change places. No line or strength counts as a value, since the structure is unstable.", "The Born charges, as means over directions and each element's atoms, are 2.70 for Ca, 3.80 for Mn and −1.03 for F. A line's dipole needn't follow from the mean Born charges, since their principal values run from 2.15 to 3.10 for Ca and from −3.22 to −0.26 for F.", "An imaginary frequency means that in r²SCAN+U the crystal would distort along that vibration. Moving the atoms along the vibration at 48i cm⁻¹ would lower the space group to P1.", "The remaining notes are on the crystal's structure and ground state.", "The crystal lies 52 meV per atom above another structure of this formula, one built by analogy with a form of CaFe₂F₁₀, in space group Pban.", "The magnetic order is undecided, since the lowest states are too close to rank with confidence.", "The gap depends on the order: in r²SCAN+U and on the same k-points, another state, with a net moment of 6.0 μB per formula unit, has a gap that is 0.60 eV narrower."]}, "run_times": {"this_property": ["r²SCAN+U finite-difference Γ-point phonons with their ground state (13 atoms, 72 k-points, spin-polarised): 4.6 min on 16 vCPUs (AMD EPYC).", "r²SCAN+U single point with Berry-phase polarisation, 40 runs (13 atoms, 144 k-points, spin-polarised): 11 to 50 s each on 16 vCPUs, summing to 13 min.", "HSE06 single point (13 atoms, 30 k-points, spin-polarised): 25 s on 16 vCPUs (AMD EPYC).", "HSE06 DFPT permittivity and Born charges with their ground state (13 atoms, 30 k-points, further k-points of its own for the field's response, spin-polarised): 4.3 min on 32 vCPUs (Intel Xeon).", "Together these used 7.0 vCPU-hours."]}}